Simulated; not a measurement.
{"formula": "Sc2Cr2C3", "space_group": "C2/m", "property": "relaxed structure and formation energy", "method": {"name": "r²SCAN", "program": "dft", "known_error": "On magnetic metals in our tests, it missed measured formation enthalpies by 0.08 eV per atom and volumes by 2% on average. Its competing phases and elements may have used any of our builds. Put on one zero, their energies agreed within 0.13 meV per atom in nine of ten, but about one magnetic run in fifty ended in another state."}, "notes": ["A learned potential took the relaxation's first steps, and DFT finished it. No distortion of lower symmetry was looked for, except any that an order of spins or orbitals brings, so the crystal may be unstable against one.", "The hull is built from a list of measured and predicted phases of these elements, in the same method. Most of those were relaxed by a learned potential and then loosely by DFT, which in a few left the potential's cell as it was.", "In our tests the cohesive energies of 22 transition metals missed by 0.4 eV per atom on average, and a compound carries its elements' errors in proportion.", "The states at the Fermi level are averaged over about 0.1 eV.", "A label such as C1 counts that element's sites, in the structure's order.", "The formation energy is relative to hcp Sc (ferromagnetic in r²SCAN, unlike the real metal; the moments lower that metal by about 40 meV per Sc atom), antiferromagnetic bcc Cr and graphite.", "r²SCAN puts the magnetic metals Cr, Fe and Co too low in energy beside many of their compounds, so one that has been made can seem unstable, most of all where that element is among its competing phases. In our tests, the formation energies of CoSb, Co₂P, Zr₂Co, HfCo₂, FeGe, FeSi and Cr₃Si lay about 0.1 to 0.2 eV per atom above measured ones, but those of Pt's alloys with Cr or Fe (CrPt₃, FePt, FePt₃ and Fe₃Pt) lay about as far below."], "caution": "Some of these results are doubtful; see the notes after them.", "values": {"formation_energy_eV_per_atom": -0.444, "energy_above_hull_meV_per_atom": 0, "cohesive_energy_eV_per_atom": 5.85, "band_gap_eV": 0.0, "states_at_fermi_level_per_eV_per_atom": 0.29, "unenhanced_sommerfeld_coefficient_mJ_per_K2_per_mol_of_atoms": 0.68, "density_g_per_cm3": 4.6, "volume_Å3_per_atom": 11.85, "magnetic_order": "antiferromagnetic", "kind_of_order_is_decided_in_this_method": true, "net_moment_μB_per_formula_unit": 0.0, "dimensions_of_bonding": 3, "is_polar": false, "nearest_neighbours_Å": {"Cr–C": 1.92, "Sc–C": 2.26}, "neighbours": {"Sc": "5 C (1 at 2.26, 2 at 2.33 and 2 at 2.34 Å), 7 Cr at 2.89 to 3.34 Å and 6 Sc at 3.13 to 3.48 Å", "Cr": "4 C (1 at 1.92, 2 at 1.96 and 1 at 1.99 Å), 2 Cr at 2.64 Å and 7 Sc at 2.89 to 3.34 Å [2 more Cr at 3.13 Å]", "C1": "2 Cr at 1.92 Å (180° apart) and 4 Sc at 2.34 Å", "C2": "3 Cr (2 at 1.96 and 1 at 1.99 Å) and 3 Sc (1 at 2.26 and 2 at 2.33 Å)"}, "lowest_mixture_of_other_formulas": [{"formula": "Sc3CrC4", "space_group": "Immm", "share_of_atoms": 0.571, "formation_energy_eV_per_atom": -0.552, "structure_is_from": "Alexandria"}, {"formula": "ScCrC2", "space_group": "P6_3/mmc", "share_of_atoms": 0.286, "formation_energy_eV_per_atom": -0.386, "structure_is_from": "the Materials Project"}, {"formula": "Cr", "share_of_atoms": 0.143}], "energy_above_that_mixture_meV_per_atom": -19}, "structure": {"cell": {"a": 10.764, "b": 3.131, "c": 5.323, "beta": 112.31}, "sites": [["Sc", "4i", 0.3882, 0, 0.1652], ["Cr", "4i", 0.1594, 0, 0.324], ["C", "2a", 0, 0, 0], ["C", "4i", 0.244, 0, 0.7275]], "relaxed_in": "r²SCAN", "before_relaxation": {"source": "a guess, made by putting other elements into another crystal's structure, and relaxing or resizing it with learned potentials", "space_group": "C2/m", "cell": {"a": 10.831, "b": 3.096, "c": 5.312, "beta": 112.45}, "sites": [["Sc", "4i", 0.3887, 0, 0.167], ["Cr", "4i", 0.1581, 0, 0.3272], ["C", "2a", 0, 0, 0], ["C", "4i", 0.2443, 0, 0.7295]]}}, "notes_on_the_results": {"notes": ["Through its 5 C, Sc shares edges with 5 Sc and 3 Cr, and corners with 2 Sc (Sc–C–Sc 180°) and 7 Cr. Through its 4 C, Cr shares edges with 3 Sc and 2 Cr, and corners with 7 Sc and 3 Cr (Cr–C–Cr 106 to 180°).", "Another structure of this formula, one built by analogy with a form of Lu₂Cr₂C₃, in space group C2/m too but with its atoms arranged differently, lies 31 meV per atom above the crystal.", "The relaxed crystal is itself among the listed phases, one built by analogy with a form of Sc₂V₂C₃.", "DFT often gives a metal weak moments that the real one lacks, so this one's may not be real.", "Its electrons could fill whole bands, but these overlap the next by at least 0.76 eV."]}, "run_times": {"relaxation_and_ground_state": ["The learned potential PET-OMat, first guess at the structure, which DFT may not use (7 atoms): 9 s on 4 vCPUs (AMD EPYC).", "r²SCAN single point, 5 runs (7 atoms): from 10 s to 12 s (both of those: 640 k-points, light settings) on 4 vCPUs (AMD EPYC), summing to 55 s.", "r²SCAN single point, 25 runs: from 8 s (7 atoms, 648 k-points, spin-polarised, light settings) to 43 s (28 atoms, 160 k-points, spin-polarised, light settings) on 16 vCPUs (AMD EPYC), summing to 7.9 min.", "r²SCAN relaxation, 10 runs: from 7 s (7 atoms, 480 k-points, 6 steps) to 58 s (14 atoms, 225 k-points, spin-polarised, 13 steps) on 16 vCPUs (AMD EPYC), summing to 4.7 min.", "r²SCAN single point with band energies (14 atoms, 576 k-points, bands at 381 k-points, spin-polarised): 49 s on 16 vCPUs (AMD EPYC).", "Together these used 3.7 vCPU-hours."]}}